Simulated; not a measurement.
{"formula": "Ti2NbNi", "space_group": "P4/mmm", "property": "Bader charges", "method": {"name": "r²SCAN, with Bader's analysis of the density", "program": "our DFT code", "known_error": "In our tests on over 100 crystals, our DFT code's and VASP's mean charges of an element differed by 0.01 e in the median, and by about 0.3 e at most, in perchlorates, where our DFT code's match a calculation with all the electrons."}, "notes": ["A Bader charge is not an oxidation state: in a salt it's usually smaller, and in an alloy it also counts how the atoms share the space.", "Our own script averages the atoms' charges, and gives any maximum of the density on a bond between two like atoms of a non-metal or metalloid to those atoms.", "Electrons between the atoms, as in an electride, count as an atom's unless the density has a maximum there."], "values": {"mean_charges_e": {"Ti": 1.05, "Nb": -0.7, "Ni": -1.39}, "mean_basin_volumes_Å3": {"Ti": 11.3, "Nb": 20.8, "Ni": 18.0}}, "structure": {"cell": {"a": 3.097, "c": 6.394}, "sites": [["Ti", "2g", 0, 0, 0.2693], ["Nb", "1c", 0.5, 0.5, 0], ["Ni", "1d", 0.5, 0.5, 0.5]], "relaxed_in": "r²SCAN", "starting_structure": "a calculated one from the Alexandria database"}, "ground_state": {"method": "r²SCAN", "program": "our DFT code", "energy_above_hull_meV_per_atom": 58, "magnetic_order": "none"}, "run_times": {"this_property": ["Our DFT code, r²SCAN single point with Bader charges (4 atoms, 3,388 k-points): 20 s on 4 vCPUs (AMD EPYC)."]}}